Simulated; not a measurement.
{"formula": "Mg4Ta3NbN8", "space_group": "R-3m", "property": "electric field gradients and quadrupole couplings", "method": {"name": "r²SCAN", "program": "dft", "known_error": "In our tests on 74 crystals, 83 quadrupole couplings of various elements lay typically 10% from the measured ones, and within 25% four times in five, though small ones can be far off."}, "notes": ["The gradients are for atoms at rest. Vzz is the tensor's principal value of largest size. A coupling is the size of eQVzz/h, for the isotope's tabulated quadrupole moment Q (Stone, IAEA, INDC(NDS)-0833, 2021). A site's number counts its element's sites in the structure's order.", "Spin–orbit coupling is left out, which can move the gradients at and beside Ta. In our tests it moved some heavy elements' by next to nothing, and Bi's in Bi₂Se₃ by over half."], "caution": "Some of these results are doubtful; see the notes after them.", "structure": {"cell": {"a": 6.095, "c": 15.497}, "sites": [["Mg", "3a", 0, 0, 0], ["Mg", "9e", 0.5, 0, 0], ["Ta", "9d", 0.5, 0, 0.5], ["Nb", "3b", 0, 0, 0.5], ["N", "6c", 0, 0, 0.2472], ["N", "18h", 0.1648, 0.8352, 0.0853]], "relaxed_in": "r²SCAN", "starting_structure": "a calculated one from the Alexandria database"}, "values": {"sites": {"Mg1": {"Vzz_1e21_V_per_m2": 0.03}, "Mg2": {"Vzz_1e21_V_per_m2": 0.1, "asymmetry": 0.65, "isotope": "25Mg", "quadrupole_coupling_size_MHz": 0.461, "highest_NQR_line_MHz": 0.129}, "Ta": {"Vzz_1e21_V_per_m2": -7.35, "asymmetry": 0.06, "isotope": "181Ta", "quadrupole_coupling_size_MHz": 563, "highest_NQR_line_MHz": 121}, "Nb": {"Vzz_1e21_V_per_m2": -2.73, "asymmetry": 0.0, "Vzz_axis": "along c", "isotope": "93Nb", "quadrupole_coupling_size_MHz": 21.2, "highest_NQR_line_MHz": 3.53}, "N1": {"Vzz_1e21_V_per_m2": -0.22, "asymmetry": 0.0, "isotope": "14N", "quadrupole_coupling_size_MHz": 0.108, "highest_NQR_line_MHz": 0.081}, "N2": {"Vzz_1e21_V_per_m2": -0.35, "asymmetry": 0.1, "isotope": "14N", "quadrupole_coupling_size_MHz": 0.174, "highest_NQR_line_MHz": 0.135}}}, "ground_state": {"method": "r²SCAN", "program": "dft", "energy_above_hull_meV_per_atom": 99, "magnetic_order": "none"}, "notes_on_the_results": {"notes": ["By Löwdin's projections, Nb's d orbitals hold 3.79 electrons, and dxy + dx²−y² − (dxz + dyz)/2 − dz² is −0.10, with z along the axis of Vzz. These counts move charge from anions to cations, so they compare only between sites with like neighbours, and to about 0.03 electron. A positive imbalance makes Vzz more positive, but uneven p orbitals, which aren't counted, often outweigh it.", "At Mg1, Mg2, Ta, N1 and N2, a coarser mesh of k-points may change the gradient by up to a quarter, or by 0.04 × 10²¹ V/m² where it is small.", "At Mg1 the asymmetry comes out as 0.00, and 25Mg's coupling and highest NQR line as 0.145 and 0.044 MHz. Only Vzz is given as a value, and it shows only that the gradient is near zero, since in a metal so small a one may be mostly the k-mesh's noise."]}, "run_times": {"this_property": ["r²SCAN single point with electric field gradients (16 atoms, 11×11×11 k-mesh): 12 s on 16 vCPUs (AMD EPYC).", "r²SCAN single point with electric field gradients (16 atoms, 8×8×8 k-mesh): 16 s on 4 vCPUs (AMD EPYC).", "r²SCAN single point (16 atoms, 11×11×11 k-mesh): 14 s on 16 vCPUs (AMD EPYC).", "Together these used 8.0 vCPU-minutes."]}}